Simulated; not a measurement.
{"formula": "Y2Pt4GaAl3", "space_group": "P-4m2", "property": "orbital make-up of the electronic states", "method": {"name": "r²SCAN, with Löwdin's projections of the states", "program": "our DFT code", "known_error": "In our tests on 61 crystals, our DFT code and VASP agreed within 0.05 eV on a centre and 1 point on a share nine times in ten, but another choice of orbitals often changes a share by 10 to 60% of itself, and typically moves a centre by 0.1 eV, or by 0.3 for an early metal's d and 0.7 for a metal's p."}, "notes": ["Our DFT code projects the states on free atoms' orbitals, made orthogonal by Löwdin's method, and our own script averages over energy, so counts and shares are approximate.", "A shell's centre is the mean energy of the middle 80% of its filled states, over all its element's atoms, and its marks are the means around their 10% and 90% points. Its count includes its share of the bonds, so a formally empty shell has one too.", "Energies are from the Fermi level, and states are counted down to −12 eV, or −17 for Y 4d, Ga 4s, Ga 4p and Al 3p. A shell may have gaps between its marks, so its centre is a mean and needn't be a level. Weight in a distant band can pull a mark far out, and the centre too.", "Densities of states are of both spins, and are converged to about 5%, except beside narrow peaks and in dips. Those at the Fermi level are averaged over about 0.1 eV, so beside a steep edge they take in its tail.", "The rest of the states lies in shells that aren't named, such as most elements' outer s, or in no orbital, as between the atoms. Most metals' empty p shells aren't projected on, so their neighbours' counts and shares take in part of that weight.", "The d shell of Y is wide enough to take in part of the neighbours' states, so its weight in the filled states and at the Fermi level can be too high.", "These states are calculated without spin–orbit coupling, which would split Pt 5d."], "values": {"filled_shells": {"Y 4d": {"electrons_per_atom": 1.9, "centre_eV": -2.66, "lower_mark_eV": -6.5, "upper_mark_eV": -0.2}, "Pt 5d": {"electrons_per_atom": 9.0, "centre_eV": -4.0, "lower_mark_eV": -5.7, "upper_mark_eV": -2.4}, "Ga 4s": {"electrons_per_atom": 1.1, "centre_eV": -7.11, "lower_mark_eV": -9.6, "upper_mark_eV": -1.9}, "Ga 4p": {"electrons_per_atom": 2.3, "centre_eV": -3.55, "lower_mark_eV": -7.3, "upper_mark_eV": -0.3}, "Al 3p": {"electrons_per_atom": 2.2, "centre_eV": -3.54, "lower_mark_eV": -7.1, "upper_mark_eV": -0.5}}, "states_at_the_fermi_level_per_eV_per_atom": 0.5, "mean_states_per_eV_per_atom_in_ranges_from_the_fermi_level": {"−1.5 to 0 eV": 0.44, "−0.3 to 0 eV": 0.58, "0 to 0.3 eV": 0.47, "0 to 1.5 eV": 0.43}, "shares_at_the_fermi_level_percent": {"Y 4d": 33, "Al 3p": 26, "Pt 5d": 18, "Ga 4p": 13, "Ga 4s": 1, "the rest": 10}, "states_at_the_fermi_level_per_eV_per_atom_of_its_element": {"Y 4d": 0.83, "Pt 5d": 0.22, "Ga 4s": 0.027, "Ga 4p": 0.65, "Al 3p": 0.43}}, "structure": {"cell": {"a": 4.145, "c": 10.579}, "sites": [["Y", "2g", 0, 0.5, 0.2565], ["Pt", "1a", 0, 0, 0], ["Pt", "1b", 0.5, 0.5, 0], ["Pt", "2g", 0, 0.5, 0.639], ["Ga", "1c", 0.5, 0.5, 0.5], ["Al", "1d", 0, 0, 0.5], ["Al", "2g", 0, 0.5, 0.8681]], "relaxed_in": "r²SCAN", "starting_structure": "a calculated one from the Alexandria database"}, "ground_state": {"method": "r²SCAN", "program": "our DFT code", "energy_above_hull_meV_per_atom": 29, "magnetic_order": "none"}, "notes_on_the_results": {"notes": ["Within 1.5 eV of the Fermi level the density of states, per eV and atom and averaged over about 0.1 eV, is highest (0.61) at −0.15 eV. It stays above half of that from −1.48 to +1.38 eV. Within 1.5 eV of the Fermi level it is lowest (0.29) at the upper end of that range."]}, "run_times": {"this_property": ["Our DFT code, r²SCAN single point with density of states (10 atoms, 324 k-points, 1,792-point k-mesh for the density of states): 28 s on 16 vCPUs (AMD EPYC)."]}}